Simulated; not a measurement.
{"reaction": "PtCl3 → PtCl2 + Cl", "what": "Loss of Cl from platinum trichloride as a radical, in the gas", "about": "Each species is calculated as one uncharged molecule in vacuum, in its lowest form found, whatever its form in a real solid, liquid or vapour. Molecules are chosen to fill series, and some have never been made.", "series": ["Loss of Cl from MCl3 as a radical, in the gas", "Loss of X from PtX3 as a radical, in the gas", "Loss of Cl from PtClₙ as a radical, in the gas"], "method": {"program": "The DFT code, in Gaussian basis sets, with all electrons and scalar relativity (X2C).", "structures": "Shapes, conformers and spins were searched with the learned potential OrbMol-v2. The lowest few of each spin were then relaxed in PBE0-D3(BJ), which also gave the harmonic vibrations. That used x2c-TZVPPall on C and H, and the energies' basis on other atoms.", "energies": "Single points on those structures, each with a search for lower electronic states, in x2c-TZVPPall (quadruple zeta from K on) with added diffuse functions, and with no counterpoise correction. Open shells are unrestricted, and so is a singlet where that lowers it. Each species has the spin that is lowest in ωB97M-V, which is the main method. ωB97M(2) is a double hybrid. Its second-order term can fail badly for a partly filled d shell, above all in the first row.", "CCSD(T)": "On restricted Hartree–Fock orbitals, in x2c-TZVPPall, plus MP2's change on going to x2c-QZVPPall with added diffuse functions. Hf to Hg instead have cc-pwCVTZ-PP and cc-pwCVQZ-PP, with core potentials. The valence is correlated, with any shells just under it, and the rest is frozen. It isn't extrapolated to a complete basis. Where CCSD(T)'s reference wasn't Hartree–Fock's lowest determinant, both runs of MP2 kept that reference, by maximum overlap. ", "thermal_terms": "An ideal gas at 1 bar, of rigid rotors with PBE0-D3(BJ)'s unscaled harmonic vibrations. The entropy of modes under about 100 cm⁻¹ is damped by Grimme's formula. Only one conformer counts, so entropies and free energies of floppy molecules are rough. All the methods share these terms, and the spin–orbit shift.", "charges_and_bond_orders": "Intrinsic charges and spin populations come from the DFT code's own form of intrinsic atomic orbitals, and bond orders are Wiberg–Mayer indices in similar orbitals.", "spin_orbit_coupling": "Its shift is that of self-consistent two-component PBE0, in a triple-zeta basis with spin–orbit core potentials on heavy atoms. A light degenerate radical has its first-order lowering instead, and a free F, Cl or Br atom has its hydride's shift plus that lowering (an atom's from the DFT code's built-in PBE atom)."}, "check_against_measurements": "This reaction counts as unchecked, as the check had too few cases like it. On 30 measured transition metals' bond enthalpies (nearly all to F, Cl or methyl, and none of them to Zr or Hf), ωB97M-V is off by a mean of 18 kJ/mol (4.8%), and passes the marks that were set beforehand.", "check_of_the_search": "Of 139 random reactions that were searched again, with 2.5 times the effort and other random starts, 0 of 263 species and 2 of 32 saddles came out over 4 kJ/mol lower. The largest fall in a barrier was 41 kJ/mol (13%). The reaction enthalpies moved by a mean of 0.1 kJ/mol (0.04%). That leaves out 1 whose repeat hadn't ended.", "doubts": ["Some of these results are doubtful; see the notes after them."], "products_less_reactants": {"enthalpy_at_298_K_kJ_per_mol": {"ωB97M-V": 176.5, "PBE0-D3(BJ)": 189.5, "r²SCAN-D4": 197.8, "ωB97M(2)": 182.7, "CCSD(T)": 173.0}, "agreement": "The 5 values agree on its sign. They span 25 kJ/mol, or 14% of ωB97M-V's.", "its_parts_kJ_per_mol": {"ωB97M-V electronic energy": 185.4, "spin–orbit shift": -8.5, "PBE0-D3(BJ) zero-point energy": -2.7, "heating to 298 K": 2.3}, "PBE0-D3(BJ)_entropy_at_298_K_J_per_mol_K": 98, "ωB97M-V_Gibbs_energy_at_1_bar_kJ_per_mol": {"298 K": 147, "500 K": 127, "700 K": 105}, "D3(BJ)_dispersion's_part_of_PBE0's_value_kJ_per_mol": 6.8}, "the_broken_bond_in_PBE0-D3(BJ)": {"ligand": "Cl", "distances_Å": {"Pt–Cl": 2.189}, "bond_order": 0.74, "relaxed_force_constant_N_per_m": 286, "ligand's_intrinsic_charge_e": -0.31, "ligand's_Bader_charge_e": -0.31, "electronic_energy_to_part_the_unrelaxed_fragments_kJ_per_mol": 312, "their_relaxation_afterwards_kJ_per_mol": {"the rest": -114, "the ligand": 0}}, "ceilings_on_the_rate": {"method": "A rough ceiling, as no path was searched: the equilibrium constant, times the rate at which the two products would rejoin if every collision of hard spheres 5 Å across did so, and at most kT/h. A barrier to rejoining, a change of spin or the need to line up makes the real rate lower, perhaps by powers of ten. It's the forward rate alone, in the high-pressure limit, so a small molecule at a reactor's pressure can be far slower, and a surface far faster. The rates aren't checked against measurements, and an error of 10 kJ/mol changes one 8-fold at 300 °C. The methods share their entropies, whose error can be tenfold too, and isn't in the spread.", "200 °C": {"log10_of_the_rate_per_s": {"ωB97M-V": -4.4, "PBE0-D3(BJ)": -5.9, "r²SCAN-D4": -6.8, "ωB97M(2)": -5.1, "CCSD(T)": -4.1}, "spread_across_methods_in_powers_of_ten": 2.7, "in_ωB97M-V": {"set_by": "the products' parting", "ΔH_kJ_per_mol": 178, "log10_of_the_prefactor_of_exp(−ΔH/RT)_per_s": 15.2}}, "300 °C": {"log10_of_the_rate_per_s": {"ωB97M-V": -1.0, "PBE0-D3(BJ)": -2.2, "r²SCAN-D4": -3.0, "ωB97M(2)": -1.6, "CCSD(T)": -0.7}, "spread_across_methods_in_powers_of_ten": 2.3, "in_ωB97M-V": {"set_by": "the products' parting", "ΔH_kJ_per_mol": 179, "log10_of_the_prefactor_of_exp(−ΔH/RT)_per_s": 15.3}}, "400 °C": {"log10_of_the_rate_per_s": {"ωB97M-V": 1.4, "PBE0-D3(BJ)": 0.4, "r²SCAN-D4": -0.3, "ωB97M(2)": 0.9, "CCSD(T)": 1.7}, "spread_across_methods_in_powers_of_ten": 1.9, "in_ωB97M-V": {"set_by": "the products' parting", "ΔH_kJ_per_mol": 180, "log10_of_the_prefactor_of_exp(−ΔH/RT)_per_s": 15.3}}}, "species": [{"species": "PtCl3", "name": "platinum trichloride", "formula": "Cl3Pt", "spin": "doublet", "⟨S²⟩_in_ωB97M-V": 0.755, "spins_tried": ["doublet", "quartet"], "starts_relaxed": {"by the learned potential": 34, "by DFT, until clearly higher": 11}, "in_PBE0-D3(BJ)": {"bonds_to_the_centre": [{"ligand": "Cl", "count": 2, "distances_Å": {"Pt–Cl": 2.189}, "bond_order": 0.74, "relaxed_force_constant_N_per_m": 286, "ligand's_intrinsic_charge_e": -0.31}, {"ligand": "Cl", "count": 1, "distances_Å": {"Pt–Cl": 2.155}, "bond_order": 0.92, "relaxed_force_constant_N_per_m": 312, "ligand's_intrinsic_charge_e": -0.17}], "angles_degrees": {"Cl–Pt–Cl": [106, 148]}, "centre's_charge_e": {"intrinsic": 0.79, "Bader": 0.81}, "centre's_intrinsic_spin_population": 0.48, "dipole_moment_D": 0.15, "highest_filled_level_eV": -8.11, "orbital_gap_eV": 2.56, "zero_point_energy_kJ_per_mol": 8.8, "entropy_at_298_K_J_per_mol_K": 353, "strongest_harmonic_infrared_bands_[cm⁻¹,km/mol]": [[397, 9], [408, 66], [421, 14]], "atoms_Å": "Pt 0.000 0.000 0.000; Cl 0.832 1.197 1.633; Cl -0.025 -2.037 0.703; Cl -0.817 -0.045 -2.031"}}, {"species": "PtCl2", "name": "platinum dichloride", "formula": "Cl2Pt", "spin": "triplet", "⟨S²⟩_in_ωB97M-V": 2.01, "spins_tried": ["singlet", "triplet"], "electronic_energies_of_other_low_spins_over_this_one_kJ_per_mol": {"broken-symmetry singlet (a mixture of spins, with ⟨S²⟩ = 1.01 in ωB97M-V)": {"ωB97M-V": 27.5, "PBE0-D3(BJ)": 25.1, "r²SCAN-D4": 24.1, "ωB97M(2)": 26.7}}, "starts_relaxed": {"by the learned potential": 18, "by DFT, until clearly higher": 7}, "in_PBE0-D3(BJ)": {"bonds_to_the_centre": [{"ligand": "Cl", "count": 2, "distances_Å": {"Pt–Cl": 2.145}, "bond_order": 0.94, "relaxed_force_constant_N_per_m": 319, "ligand's_intrinsic_charge_e": -0.28}], "angles_degrees": {"Cl–Pt–Cl": [180]}, "centre's_charge_e": {"intrinsic": 0.55, "Bader": 0.61}, "centre's_intrinsic_spin_population": 1.27, "dipole_moment_D": 0.0, "highest_filled_level_eV": -8.42, "orbital_gap_eV": 3.24, "zero_point_energy_kJ_per_mol": 6.0, "entropy_at_298_K_J_per_mol_K": 286, "strongest_harmonic_infrared_bands_[cm⁻¹,km/mol]": [[436, 94]], "atoms_Å": "Pt 0.000 0.000 0.000; Cl -1.794 0.465 1.080; Cl 1.793 -0.467 -1.080"}}, {"species": "Cl", "name": "chlorine atom", "formula": "Cl", "smiles": "[Cl]", "spin": "doublet", "⟨S²⟩_in_ωB97M-V": 0.752}], "notes_on_the_results": {"doubts": ["PtCl2 has a degenerate ground state, whose spin–orbit lowering (about 8 kJ/mol to first order) is treated only roughly, and may be missed in part or wholly. Every method shares that error.", "The DFT code warned of PtCl2 in CCSD(T) (reference not lowest), so that method's value is less sure."]}, "run_times": ["search over shapes, conformers and spins, with the learned potential OrbMol-v2, 2 runs (3 to 4 atoms): 14 to 24 s each on 4 vCPUs (AMD EPYC).", "PBE0-D3(BJ) relaxations and vibrations, in the DFT code, 3 runs (1 to 4 atoms): 5 to 2,308 s each on 4 vCPUs (AMD EPYC, Intel Xeon).", "single points in four functionals, with PBE0's charges and bond orders, in the DFT code, 4 runs (1 to 4 atoms): 7 to 309 s each on 4 vCPUs (AMD EPYC, Intel Xeon).", "PBE0 single points without and with spin–orbit coupling, in the DFT code, 3 runs (2 to 4 atoms): 3 to 96 s each on 4 vCPUs (AMD EPYC).", "CCSD(T) in a triple-zeta basis, and MP2 in a quadruple-zeta one, in the DFT code, 3 runs (3 to 4 atoms): 56 to 445 s each on 8 vCPUs (AMD EPYC).", "CCSD(T) in a triple-zeta basis, and MP2 in a quadruple-zeta one, in the DFT code (1 atoms): 4 s on 4 vCPUs (AMD EPYC).", "PBE0-D3(BJ) single points of the two unrelaxed fragments, in the DFT code (3 atoms): 12 s on 4 vCPUs (AMD EPYC)."]}